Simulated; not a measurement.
{"formula": "Ba2NiWO6", "space_group": "Fm-3m", "property": "relaxed structure and ground state", "method": {"name": "r²SCAN", "program": "VASP 6.6.1", "in_general": "The crystal is relaxed with density functional theory in VASP, a plane-wave PAW code, using r²SCAN, a meta-GGA functional, with spin. DFT starts from a learned potential's guess (PET-MAD or PET-OMat) where that lies near the starting structure, and from the starting structure too where the guess goes far. A few collinear magnetic orders are tried wherever a moment survives, and the relaxation keeps the starting symmetry unless such an order lowers it. All this is at 0 K, for perfectly ordered crystals, without zero-point energy, spin–orbit coupling, a Hubbard U or long-range dispersion forces. VASP gives the energies, forces and stresses, and our own optimiser moves the atoms and the cell, with the stress corrected for the finite cutoff."}, "structure": {"cell": {"a": 8.073}, "sites": [["Ba", "8c", 0.25, 0.25, 0.25], ["Ni", "4a", 0, 0, 0], ["W", "4b", 0.5, 0.5, 0.5], ["O", "24e", 0.2609, 0, 0]], "relaxed_in": "r²SCAN", "starting_structure": "a measured one from the Crystallography Open Database", "before_relaxation": {"space_group": "Fm-3m", "cell": {"a": 8.064}, "sites": [["Ba", "8c", 0.25, 0.25, 0.25], ["Ni", "4a", 0, 0, 0], ["W", "4b", 0.5, 0.5, 0.5], ["O", "24e", 0.253, 0, 0]]}}, "values": {"volume_Å3_per_atom": 13.16, "density_g_per_cm3": 7.74, "formation_energy_eV_per_atom": -2.632, "cohesive_energy_eV_per_atom": 5.98, "band_gap_eV": 3.05, "least_direct_gap_eV": 3.09, "magnetic_order": "antiferromagnetic", "net_spin_moment_μB_per_formula_unit": 0.0, "largest_atomic_spin_moment_μB": 1.68}, "measured": ["Measured at an unlisted temperature: a = 8.064 Å (Nomura and Kawakubo, Journal of the Physical Society of Japan 17, 1771, 1962; COD 1541639). The relaxed volume is 0.3% larger. In the measured cell, the relaxed fractional coordinates put every atom within 0.07 Å of its measured place. One Ni atom's 6 nearest O in the measured crystal lie at a mean of 2.04 Å, and in the relaxed one the same atoms lie at a mean of 2.11 Å. One W atom's 6 nearest O in the measured crystal lie at a mean of 1.99 Å, and in the relaxed one the same atoms lie at a mean of 1.93 Å. Either the calculation or the measurement may be at fault, since published coordinates are often much less sure than the cell."], "notes_on_the_results": {"notes": ["Relaxed Ba₂NiWO₆: space group Fm-3m, 10 atoms in the primitive cell, 13.16 Å³ per atom, 7.74 g/cm³", "Neighbours: Ba has 12 O at 2.86 Å [BaO₁₂ cuboctahedron]. Ni has 6 O at 2.11 Å [NiO₆ octahedron]. W has 6 O at 1.93 Å [WO₆ octahedron]. O has 1 W at 1.93 Å, 1 Ni at 2.11 Å (W–O–Ni 180°) and 4 Ba at 2.86 Å. The shortest Ba–Ni distance is 3.50 Å and Ba–W 3.50 Å.", "Formation energy: −2.632 eV per atom, from bcc Ba (space group Im-3m), ferromagnetic fcc Ni (space group Fm-3m), bcc W (space group Im-3m) and O₂ molecules.", "Magnetism: antiferromagnetic, with no net moment. Spins are opposed in half of the Ni–Ni pairs at 5.71 Å and in all at 8.07 Å. The spins form alternating (111) layers, 4.7 Å apart. The moments within atomic spheres, whose radii are about 0.4 of each atom's shortest bond and so grow with it, are Ni ±1.68, O ±0.04 μB.", "This is the lowest state found from four collinear starts. On the structure relaxed from parallel spins, rougher runs with fewer k-points give the states these energies in meV per Ni, by the share of Ni–Ni pairs that are opposed: this order (half at 5.71 Å), −24; 2/3 at 5.71 Å, −1.0; parallel, 0; no moments, +1638. With the full k-points, and relaxed only where that promised a gain, this state lies 21 meV per Ni below parallel spins. Relaxing this order promised next to no gain, so its structure is the one to which the parallel start relaxed. In the list, the state at +1638 is a metal.", "Band gap (r²SCAN): 3.05 eV, indirect. The least direct gap is 3.09 eV. That is in the zone of the magnetic cell, which is twice as large as the crystal's primitive cell and folds its bands."]}, "run_times": {"this_calculation": ["VASP, r²SCAN single point, 7 runs: from 1.9 min (10 atoms, 3×3×3 k-mesh, spin-polarised, light settings) to 14 min (20 atoms, 32 k-points, spin-polarised, light settings) on 4 vCPUs (AMD EPYC), summing to 42 min.", "VASP, r²SCAN single point (20 atoms, 108 k-points, spin-polarised): 7.7 min on 16 vCPUs (AMD EPYC).", "The learned potential PET-OMat, finite-difference Hessian to precondition DFT's relaxation (10 atoms): 8 s on 4 vCPUs (Intel Xeon).", "VASP, r²SCAN relaxation (10 atoms, 4×4×4 k-mesh, spin-polarised, 2 steps): 2.2 min on 16 vCPUs (AMD EPYC).", "VASP, r²SCAN single point with band energies (20 atoms, 108 k-points, bands at 110 k-points, spin-polarised): 40 min on 16 vCPUs (AMD EPYC).", "Together these used 16 vCPU-hours."]}}